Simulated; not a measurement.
{"formula": "Sc2Mg2Au3", "space_group": "R-3m", "property": "Mössbauer parameters", "of": {"nucleus": "197Au"}, "method": {"name": "r²SCAN", "program": "dft", "known_error": "Those of linear gold(I) were 11 to 38% too small, and those of square-planar gold(III) up to 1.9 mm/s off, most of all where the measured one is near zero."}, "notes": ["Spin–orbit coupling is left out, which can move the gradients at and beside Au. In our tests it moved some heavy elements' by next to nothing, and Bi's in Bi₂Se₃ by over half.", "The line was fitted to shifts from −1.47 to +2.45 mm/s, so one outside that range may be further off."], "values": {"sites": {"Au1": {"isomer_shift_mm_per_s": null, "quadrupole_splitting_mm_per_s": -0.01, "Vzz_1e21_V_per_m2": -0.051, "asymmetry": 0, "Vzz_axis": "along c (towards a neighbouring Sc)"}, "Au2": {"isomer_shift_mm_per_s": null, "quadrupole_splitting_mm_per_s": -0.54, "Vzz_1e21_V_per_m2": -5.11, "asymmetry": 0, "Vzz_axis": "along c (along its bonds to Mg and Sc)"}}}, "structure": {"cell": {"a": 4.604, "c": 23.401}, "sites": [["Sc", "6c", 0, 0, 0.1232], ["Mg", "6c", 0, 0, 0.3718], ["Au", "3a", 0, 0, 0], ["Au", "6c", 0, 0, 0.2434]], "relaxed_in": "r²SCAN", "starting_structure": "a calculated one from the Alexandria database"}, "ground_state": {"method": "r²SCAN", "program": "dft", "energy_above_hull_meV_per_atom": 94, "magnetic_order": "none"}, "notes_on_the_results": {"notes": ["The parameters are for atoms at rest. Velocities are for the γ ray of 77.3 keV. The splitting has the sign of eQVzz, for the ground level's tabulated quadrupole moment Q of +547 mb (Stone, IAEA, INDC(NDS)-0833, 2021). A site's number counts its element's sites in the structure's order.", "At Au1 the isomer shift comes out as +5.15 mm/s.", "At Au2 the isomer shift comes out as +6.88 mm/s.", "By Löwdin's projections in the DFT code, Au1's d orbitals hold 9.76 electrons, and dxy + dx²−y² − (dxz + dyz)/2 − dz² is +0.05, with z along the axis of Vzz; Au2's d orbitals hold 9.64 electrons, and dxy + dx²−y² − (dxz + dyz)/2 − dz² is 0.00, with z along the axis of Vzz. These counts move charge from anions to cations, so they compare only between sites with like neighbours, and to about 0.03 electron. A positive imbalance makes Vzz more positive, but uneven p orbitals, which aren't counted, often outweigh it.", "The isomer shift is against a source in Pt, from the density at the nucleus by a straight line that is fitted to the measured shifts of 12 sites. It misses those by nearly a fifth of their range, so the shift isn't given as a value."]}, "run_times": {"this_property": ["r²SCAN single point with electric field gradients (7 atoms, 2,916 k-points): 1.8 min on 4 vCPUs (Intel Xeon).", "r²SCAN single point with electric field gradients on a coarser k-mesh as a check (7 atoms, 1,372 k-points): 69 s on 4 vCPUs (Intel Xeon).", "r²SCAN single point (7 atoms, 784 k-points): 30 s on 4 vCPUs (Intel Xeon).", "Together these used 14 vCPU-minutes."]}}